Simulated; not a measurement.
{"material": "amorphous SiO₂/largely crystalline HfO₂ with an oxide layer of 50% Ca and 50% U", "family": "dipole layers between amorphous silica and largely crystalline hafnia", "design": {"dopant": "U", "codopant": "Ca", "share": 50}, "added_cations_1e14_per_cm2": {"Ca": 3.63, "U": 3.63}, "method": "Learned potentials made this structure. NEP89 quenched the two films, and PET-MAD relaxed them, and then, with every mass set to 25 u, melted the middle of the stack at 5000 K, held it at 3200 K for 4.5 ps, cooled it to 1400 K in 9 ps and then to 100 K, and relaxed it. r²SCAN at 500 eV (PAW, Γ point, dipole correction) then relaxed it for up to 12 steps, towards 0.12 eV/Å. Atoms tagged 0 stayed where the potentials put them, and those tagged 2 moved as one body. The undoped stacks' and crystalline oxides' values were calculated beforehand in the DFT code, with the same PAW files. A threshold shift is the vacuum step of a blank, which is the same stack with a layer of HfO₂, less this stack's.", "check_against_measurements": "This method missed its check: for six elements, differences between mean shifts were 0.32 V off, where 0.25 was allowed and predicting no change gives 0.44. That supports a large change's direction, and not its size. The other quantities are unchecked. No measured shift was compared for Ca. No measured shift was compared for U.", "limits": "There is no silicon channel, gate metal or fixed charge, and the layer was put at the interface by hand. The potentials have no explicit long-range electrostatics. PET-MAD's energies favour large dipoles more than r²SCAN's do, so it probably exaggerates differences between layers. The slab's free faces can set its gap. The melt's height is fixed by an assumed volume for each oxide, which the added thickness mostly repeats.", "note": "This is one small glass. Its step scatters from glass to glass by 0.6 to 1.2 V, depending on the layer, so only the mean of many is a prediction. A state's shares are as the DFT code divides it among the atoms, and another division would give other shares.", "zero_of_the_shifts": "The blank only adds HfO₂ to HfO₂, which should shift nothing, yet its vacuum step lies 0.26 ± 0.05 V from that of the stack with no layer, for an unknown cause. So the zero of these shifts is unsure by about that much, and those from the blank were mostly more negative than the measured ones.", "threshold_shift_of_all_cells_V": {"mean": -0.321, "standard_error": 0.074, "cells": 124, "mean_from_the_stack_with_no_layer": -0.041}, "r2SCAN": {"vacuum_step_hafnia_less_silica_eV": -1.843, "slab_gap_eV": 1.783, "highest_filled_state_shares": {"O": 0.8, "Si": 0.01, "Hf": 0.0, "Ca": 0.01, "U": 0.17}, "lowest_empty_state_shares": {"O": 0.14, "Si": 0.0, "Hf": 0.01, "Ca": 0.0, "U": 0.85}, "threshold_shift_V": -0.018, "largest_force_left_eV_per_angstrom": 0.054, "dopants": {"Ca": {"effective_coordination_number": 5.29, "oxygen_bond_angstrom": 2.391, "share_of_its_oxygens_on_Si": 0.26, "share_of_its_oxygens_on_Hf": 0.42}, "U": {"effective_coordination_number": 4.4, "oxygen_bond_angstrom": 2.003, "share_of_its_oxygens_on_Si": 0.11, "share_of_its_oxygens_on_Hf": 0.53}}, "Si_O_Si_bridges": 45, "oxygens_on_one_Si": 6, "O_O_bonds": 0}, "structure_from_the_learned_potentials": {"cell_angstrom": [10.5, 10.5, 29.0], "elements": "O O O O Si O Si O O O O O Si O O Si Si Si O Si Si O O O Si O Si O O Si O O O Si O O O O O Si Si O O Si O O O O O Si Si O O O O O O Si Si O Si O O O Si Si O O Si O O Si O Hf Hf O O O O O O O O O O O O Hf O O Hf Hf O O O Hf Hf O O Hf O Hf Hf O Hf Hf Hf Hf O O Hf O Hf O O O O O O O O O O Hf O O O O Hf Hf Hf Hf O O O O Hf O Hf O O Hf O O O O Ca O O Ca O O O O U U Ca U O O U O O O O O O Ca", "tags": "010011110010000101000110111100010010000011101100100010111111000110101101212112222211122112221222111211121121112222121111211121222112122222212111111111111111111111111111", "positions_angstrom": [[7.958, 3.794, 7.419], [5.975, 8.569, 9.914], [5.118, 6.359, 5.119], [9.864, 5.05, 5.868], [2.94, 9.673, 9.374], [0.801, 2.794, 9.564], [3.409, 3.932, 10.925], [5.791, 0.108, 11.467], [9.252, 0.925, 7.57], [0.346, 1.408, 5.437], [4.942, 4.568, 11.183], [6.62, 9.999, 7.433], [1.799, 3.466, 8.381], [5.679, 4.941, 7.208], [5.818, 0.955, 5.26], [0.243, 7.759, 11.86], [1.825, 1.175, 6.115], [5.112, 9.13, 11.241], [1.164, 7.209, 6.326], [4.845, 2.131, 5.81], [5.746, 4.946, 5.575], [6.458, 3.614, 9.44], [6.764, 2.432, 11.596], [1.703, 10.051, 6.12], [0.826, 1.304, 10.231], [3.245, 5.343, 13.628], [8.14, 6.357, 11.73], [7.689, 4.832, 11.424], [5.318, 7.782, 7.448], [0.31, 5.913, 6.9], [3.46, 8.271, 5.774], [3.48, 2.776, 12.047], [8.858, 8.914, 8.599], [5.643, 9.071, 8.382], [3.503, 8.99, 10.77], [2.117, 8.838, 8.199], [7.311, 4.863, 5.11], [4.976, 3.59, 5.058], [1.847, 2.175, 7.403], [2.095, 8.552, 6.6], [9.421, 7.523, 9.22], [10.46, 9.232, 12.491], [7.62, 0.655, 9.653], [9.296, 1.217, 5.941], [0.674, 4.101, 16.506], [3.156, 3.735, 9.289], [4.357, 10.012, 8.7], [9.771, 6.56, 7.925], [8.245, 6.966, 10.197], [6.4, 3.652, 7.892], [5.002, 7.804, 5.848], [8.697, 2.614, 5.364], [0.219, 7.786, 10.221], [8.28, 0.032, 5.391], [10.183, 0.263, 9.78], [8.442, 0.475, 12.102], [2.122, 4.887, 11.349], [8.896, 0.032, 8.857], [7.167, 0.918, 11.197], [1.614, 7.147, 12.568], [6.719, 10.214, 5.795], [3.318, 1.574, 5.537], [5.481, 2.404, 7.32], [0.532, 1.319, 11.84], [9.978, 0.331, 12.648], [8.514, 4.124, 5.922], [2.193, 0.528, 9.819], [6.064, 8.851, 5.171], [6.448, 3.907, 11.002], [7.243, 6.847, 12.967], [1.253, 4.799, 7.632], [1.843, 5.481, 12.843], [6.31, 2.422, 22.118], [8.858, 9.421, 19.789], [7.774, 2.42, 23.51], [10.308, 9.341, 18.305], [10.152, 4.188, 20.255], [1.057, 5.923, 22.121], [1.057, 9.427, 22.118], [1.06, 2.426, 22.128], [9.032, 9.436, 21.92], [3.821, 7.676, 23.877], [7.641, 7.648, 19.938], [10.047, 2.401, 18.322], [2.092, 2.462, 18.267], [6.627, 4.168, 23.94], [3.784, 9.437, 21.921], [0.827, 0.806, 18.441], [7.5, 9.459, 18.268], [3.819, 4.174, 23.887], [5.197, 7.671, 22.411], [7.779, 5.92, 23.509], [2.42, 7.931, 19.506], [1.382, 7.675, 23.93], [9.035, 2.424, 21.928], [5.191, 0.673, 22.41], [10.336, 5.596, 15.585], [4.931, 9.458, 18.294], [7.666, 0.718, 19.999], [10.441, 0.676, 22.412], [4.938, 0.693, 20.287], [6.242, 7.783, 18.383], [3.72, 9.415, 19.867], [6.632, 7.671, 23.936], [3.489, 5.953, 19.773], [6.234, 0.657, 18.512], [7.779, 9.424, 23.507], [3.476, 2.375, 19.79], [10.16, 0.658, 20.266], [2.053, 5.817, 18.32], [2.529, 5.923, 23.507], [6.306, 9.422, 22.121], [2.528, 2.424, 23.515], [9.067, 4.175, 23.884], [2.436, 0.464, 19.688], [1.375, 0.673, 23.939], [8.516, 4.659, 15.334], [4.828, 6.004, 18.265], [2.438, 4.145, 20.088], [5.904, 4.026, 16.348], [9.066, 0.672, 23.885], [10.177, 7.576, 20.216], [7.4, 2.496, 18.122], [8.731, 5.935, 19.785], [6.624, 0.673, 23.936], [4.934, 4.227, 20.196], [3.817, 0.676, 23.883], [1.378, 4.177, 23.942], [10.444, 7.676, 22.408], [8.735, 2.45, 19.819], [0.784, 7.447, 18.332], [10.443, 4.172, 22.416], [7.593, 4.223, 19.955], [9.034, 5.926, 21.924], [9.071, 7.677, 23.877], [3.786, 5.92, 21.924], [2.528, 9.427, 23.505], [3.784, 2.428, 21.929], [5.191, 4.169, 22.415], [3.109, 2.719, 14.834], [6.308, 5.919, 22.125], [0.924, 4.114, 18.566], [4.926, 7.66, 20.26], [4.862, 2.388, 18.343], [7.692, 9.889, 14.605], [6.344, 0.674, 16.505], [7.408, 2.516, 15.516], [6.34, 8.034, 16.285], [0.667, 5.007, 13.843], [9.995, 9.4, 15.724], [5.633, 1.587, 14.236], [9.984, 5.851, 18.185], [5.144, 8.554, 12.739], [6.236, 4.106, 13.616], [5.889, 9.936, 14.873], [6.076, 4.202, 18.304], [0.994, 2.177, 15.248], [4.562, 3.407, 13.961], [4.098, 9.6, 15.109], [0.951, 0.412, 16.558], [7.079, 6.317, 15.117], [7.33, 5.959, 17.995], [8.802, 7.162, 15.341], [0.728, 7.379, 16.288], [10.072, 0.73, 14.191], [5.249, 6.182, 14.9], [9.66, 6.629, 12.277], [3.615, 7.565, 13.944]]}, "structure_after_r2SCAN": {"cell_angstrom": [10.5, 10.5, 29.0], "elements": "O O O O Si O Si O O O O O Si O O Si Si Si O Si Si O O O Si O Si O O Si O O O Si O O O O O Si Si O O Si O O O O O Si Si O O O O O O Si Si O Si O O O Si Si O O Si O O Si O Hf Hf O O O O O O O O O O O O Hf O O Hf Hf O O O Hf Hf O O Hf O Hf Hf O Hf Hf Hf Hf O O Hf O Hf O O O O O O O O O O Hf O O O O Hf Hf Hf Hf O O O O Hf O Hf O O Hf O O O O Ca O O Ca O O O O U U Ca U O O U O O O O O O Ca", "tags": "010011110010000101000110111100010010000011101100100010111111000110101101212112222211122112221222111211121121112222121111211121222112122222212111111111111111111111111111", "positions_angstrom": [[7.958, 3.794, 7.419], [5.932, 8.464, 9.882], [5.118, 6.359, 5.119], [9.864, 5.05, 5.868], [2.929, 9.665, 9.357], [0.842, 2.804, 9.605], [3.472, 3.992, 10.745], [5.794, -0.163, 11.582], [9.252, 0.925, 7.57], [0.346, 1.408, 5.437], [4.965, 4.618, 11.053], [6.62, 9.999, 7.433], [1.799, 3.466, 8.381], [5.679, 4.941, 7.208], [5.818, 0.955, 5.26], [0.182, 7.777, 11.851], [1.825, 1.175, 6.115], [5.027, 8.909, 11.196], [1.164, 7.209, 6.326], [4.845, 2.131, 5.81], [5.746, 4.946, 5.575], [6.466, 3.612, 9.436], [6.605, 2.267, 11.423], [1.703, 10.051, 6.12], [0.82, 1.309, 10.253], [3.1, 5.23, 13.471], [8.131, 6.233, 11.586], [7.865, 4.671, 11.268], [5.318, 7.782, 7.448], [0.31, 5.913, 6.9], [3.46, 8.271, 5.774], [3.418, 2.815, 11.86], [8.858, 8.914, 8.599], [5.643, 9.071, 8.382], [3.442, 8.91, 10.715], [2.117, 8.838, 8.199], [7.311, 4.863, 5.11], [4.976, 3.59, 5.058], [1.847, 2.175, 7.403], [2.095, 8.552, 6.6], [9.407, 7.52, 9.192], [10.394, 9.235, 12.576], [7.495, 0.515, 9.568], [9.296, 1.217, 5.941], [0.62, 3.75, 15.896], [3.226, 3.698, 9.142], [4.357, 10.012, 8.7], [9.771, 6.56, 7.925], [8.221, 6.909, 10.104], [6.4, 3.652, 7.892], [5.002, 7.804, 5.848], [8.697, 2.614, 5.364], [0.165, 7.841, 10.224], [8.28, 0.032, 5.391], [10.109, 0.337, 9.812], [8.386, 0.436, 11.929], [2.222, 5.03, 11.04], [8.867, 0.025, 8.838], [7.048, 0.779, 11.098], [1.544, 7.124, 12.498], [6.719, 10.214, 5.795], [3.318, 1.574, 5.537], [5.481, 2.404, 7.32], [0.526, 1.274, 11.887], [9.848, 0.332, 12.575], [8.514, 4.124, 5.922], [2.157, 0.494, 9.834], [6.064, 8.851, 5.171], [6.464, 3.854, 11.038], [7.085, 6.629, 12.74], [1.253, 4.799, 7.632], [1.813, 5.444, 12.549], [6.244, 2.015, 21.489], [8.804, 9.016, 19.176], [7.708, 2.012, 22.881], [10.227, 8.954, 17.665], [10.097, 3.784, 19.606], [0.99, 5.515, 21.492], [0.991, 9.019, 21.488], [0.993, 2.018, 21.498], [8.966, 9.028, 21.291], [3.755, 7.269, 23.248], [7.582, 7.232, 19.372], [9.993, 1.978, 17.654], [2.04, 2.063, 17.624], [6.561, 3.76, 23.311], [3.718, 9.029, 21.292], [0.787, 0.395, 17.783], [7.426, 9.014, 17.695], [3.753, 3.767, 23.258], [5.131, 7.263, 21.782], [7.713, 5.512, 22.88], [2.377, 7.538, 18.874], [1.316, 7.268, 23.3], [8.969, 2.016, 21.299], [5.125, 0.265, 21.781], [10.279, 5.3, 15.05], [4.867, 9.088, 17.686], [7.621, 0.302, 19.393], [10.375, 0.268, 21.783], [4.872, 0.3, 19.671], [6.151, 7.398, 17.847], [3.654, 9.038, 19.249], [6.566, 7.263, 23.307], [3.414, 5.557, 19.143], [6.207, 0.256, 17.909], [7.713, 9.016, 22.877], [3.418, 1.959, 19.152], [10.11, 0.264, 19.632], [1.99, 5.428, 17.702], [2.463, 5.515, 22.877], [6.24, 9.014, 21.492], [2.462, 2.016, 22.886], [9.0, 3.767, 23.255], [2.374, 0.066, 19.052], [1.309, 0.265, 23.31], [8.484, 4.361, 14.778], [4.755, 5.558, 17.65], [2.399, 3.741, 19.446], [6.057, 3.609, 15.801], [9.0, 0.264, 23.256], [10.13, 7.181, 19.587], [7.359, 2.106, 17.603], [8.698, 5.56, 19.153], [6.558, 0.265, 23.306], [4.885, 3.8, 19.582], [3.751, 0.268, 23.254], [1.312, 3.769, 23.312], [10.378, 7.268, 21.779], [8.722, 2.032, 19.197], [0.748, 7.081, 17.707], [10.377, 3.764, 21.786], [7.549, 3.854, 19.345], [8.968, 5.518, 21.295], [9.005, 7.269, 23.248], [3.72, 5.513, 21.295], [2.462, 9.02, 22.876], [3.718, 2.02, 21.3], [5.125, 3.761, 21.786], [3.26, 2.661, 14.768], [6.242, 5.511, 21.496], [0.879, 3.714, 17.925], [4.866, 7.263, 19.625], [4.815, 1.976, 17.712], [7.589, 9.43, 13.971], [6.564, 0.301, 15.952], [7.709, 2.092, 14.896], [6.107, 7.674, 15.724], [0.55, 4.775, 13.286], [9.85, 9.058, 15.193], [5.62, 1.495, 13.9], [9.935, 5.498, 17.524], [4.965, 8.229, 12.651], [6.283, 3.974, 13.075], [5.815, 9.707, 14.324], [6.042, 3.779, 17.758], [1.172, 1.864, 14.741], [4.612, 3.323, 13.725], [4.042, 9.581, 14.793], [1.018, -0.043, 15.931], [7.014, 5.94, 14.794], [7.261, 5.605, 17.381], [8.729, 6.854, 15.095], [0.822, 7.056, 15.68], [9.697, 0.831, 14.094], [5.155, 5.625, 14.66], [9.551, 6.699, 12.264], [3.505, 7.289, 14.204]]}, "run_times": ["melt and quench of 2 cells with the learned potential PET-MAD, 64 runs (168 atoms): 3,967 to 7,503 s each on 4 vCPUs (AMD EPYC).", "r²SCAN relaxation, 128 runs (168 atoms): 435 to 2,648 s each on 16 vCPUs (AMD EPYC, Intel Xeon).", "HSE06 single point, 4 runs (168 atoms): 721 to 2,052 s each on 16 vCPUs (AMD EPYC, Intel Xeon)."]}